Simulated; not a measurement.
{"material": "amorphous SiO₂/largely crystalline HfO₂ with an oxide layer of 50% Al and 50% Bi", "family": "dipole layers between amorphous silica and largely crystalline hafnia", "design": {"dopant": "Bi", "codopant": "Al", "share": 50}, "added_cations_1e14_per_cm2": {"Al": 3.63, "Bi": 3.63}, "method": "Learned potentials made this structure. NEP89 quenched the two films, and PET-MAD relaxed them, and then, with every mass set to 25 u, melted the middle of the stack at 5000 K, held it at 3200 K for 4.5 ps, cooled it to 1400 K in 9 ps and then to 100 K, and relaxed it. r²SCAN at 500 eV (PAW, Γ point, dipole correction) then relaxed it for up to 12 steps, towards 0.12 eV/Å. Atoms tagged 0 stayed where the potentials put them, and those tagged 2 moved as one body. The undoped stacks' and crystalline oxides' values were calculated beforehand in the DFT code, with the same PAW files. A threshold shift is the vacuum step of a blank, which is the same stack with a layer of HfO₂, less this stack's.", "check_against_measurements": "This method missed its check: for six elements, differences between mean shifts were 0.32 V off, where 0.25 was allowed and predicting no change gives 0.44. That supports a large change's direction, and not its size. The other quantities are unchecked. Measured with Al alone, in other stacks: +40 mV for each 10¹⁴/cm² (Suarez-Segovia et al., IEEE Electron Device Letters), and +0.12 V for 0.56 nm of its oxide (Zheng et al., IEEE Transactions on Electron Devices, 2022). No measured shift was compared for Bi.", "limits": "There is no silicon channel, gate metal or fixed charge, and the layer was put at the interface by hand. The potentials have no explicit long-range electrostatics. PET-MAD's energies favour large dipoles more than r²SCAN's do, so it probably exaggerates differences between layers. The slab's free faces can set its gap. The melt's height is fixed by an assumed volume for each oxide, which the added thickness mostly repeats.", "note": "This is one small glass. Its step scatters from glass to glass by 0.6 to 1.2 V, depending on the layer, so only the mean of many is a prediction. A state's shares are as the DFT code divides it among the atoms, and another division would give other shares.", "zero_of_the_shifts": "The blank only adds HfO₂ to HfO₂, which should shift nothing, yet its vacuum step lies 0.26 ± 0.05 V from that of the stack with no layer, for an unknown cause. So the zero of these shifts is unsure by about that much, and those from the blank were mostly more negative than the measured ones.", "threshold_shift_of_all_cells_V": {"mean": -0.333, "standard_error": 0.073, "cells": 126, "mean_from_the_stack_with_no_layer": -0.07}, "r2SCAN": {"vacuum_step_hafnia_less_silica_eV": -1.375, "slab_gap_eV": 3.476, "highest_filled_state_shares": {"O": 0.95, "Si": 0.0, "Hf": 0.03, "Al": 0.01, "Bi": 0.0}, "lowest_empty_state_shares": {"O": 0.39, "Si": 0.0, "Hf": 0.12, "Al": 0.01, "Bi": 0.48}, "threshold_shift_V": 0.273, "largest_force_left_eV_per_angstrom": 0.112, "dopants": {"Al": {"effective_coordination_number": 4.62, "oxygen_bond_angstrom": 1.815, "share_of_its_oxygens_on_Si": 0.33, "share_of_its_oxygens_on_Hf": 0.56}, "Bi": {"effective_coordination_number": 3.51, "oxygen_bond_angstrom": 2.201, "share_of_its_oxygens_on_Si": 0.21, "share_of_its_oxygens_on_Hf": 0.64}}, "Si_O_Si_bridges": 43, "oxygens_on_one_Si": 10, "O_O_bonds": 0}, "structure_from_the_learned_potentials": {"cell_angstrom": [10.5, 10.5, 29.0], "elements": "O Si O Si O O Si Si O Si O Si O O O O Si O O O O Si Si O O O Si O O O O O Si O O O O Si O O O O Si O O Si Si Si O O O Si O O Si O O O O O O Si Si O O O O O Si Si Si Si O O O O O Hf O Hf O Hf O O O O Hf O O O Hf O O O Hf Hf O O O O O Hf O O O Hf O O O O O Hf Hf Hf Hf Hf Hf O O Hf O O O O Hf Hf O Hf O O Hf O Hf O O O O Hf Hf Hf O O O O O O O O O Al O Al Bi O O Bi O Al Al O O Bi O Bi", "tags": "11000111100000111010100001100110101010001001010000001100100111111111110012121112111122121221121111122122122212211212212221221212222211112212121111111111111111111111", "positions_angstrom": [[2.339, 10.174, 12.867], [6.853, 2.296, 11.182], [5.775, 4.204, 5.507], [0.482, 7.724, 6.15], [7.397, 4.171, 7.517], [2.722, 3.501, 9.831], [5.649, 10.22, 10.935], [2.546, 8.47, 12.49], [6.597, 3.493, 12.224], [7.151, 4.893, 6.07], [1.87, 5.605, 8.385], [2.647, 4.184, 8.396], [4.549, 8.046, 6.408], [10.038, 4.964, 7.382], [7.018, 2.649, 9.614], [6.374, 5.264, 10.483], [6.255, 6.723, 9.818], [0.224, 9.252, 5.606], [7.671, 7.568, 9.559], [6.677, 8.81, 7.521], [5.601, 1.297, 11.333], [1.114, 0.074, 6.058], [10.056, 5.0, 5.75], [2.691, 8.866, 8.311], [0.391, 0.531, 7.426], [9.889, 3.481, 11.137], [2.739, 3.731, 11.418], [0.072, 7.45, 7.726], [1.223, 1.496, 5.277], [10.317, 5.816, 9.95], [0.261, 1.082, 12.051], [8.544, 4.627, 5.246], [2.942, 9.452, 9.786], [0.797, 4.043, 5.27], [2.576, 2.243, 12.091], [3.434, 2.932, 5.561], [6.987, 10.059, 10.005], [5.918, 7.465, 7.039], [4.088, 4.281, 7.66], [10.306, 6.548, 5.268], [3.797, 7.896, 13.302], [8.363, 1.619, 7.612], [0.286, 5.98, 8.406], [9.659, 5.812, 12.515], [2.669, 10.062, 6.112], [5.7, 4.813, 11.92], [9.507, 0.617, 8.234], [7.537, 9.067, 8.866], [5.611, 6.534, 8.331], [2.092, 7.518, 6.098], [8.942, 9.605, 8.339], [4.738, 3.371, 6.464], [8.21, 1.554, 11.718], [9.852, 1.269, 9.664], [7.131, 2.637, 8.001], [1.788, 3.089, 7.524], [1.53, 4.75, 11.797], [5.706, 2.26, 7.234], [6.842, 6.506, 6.102], [5.445, 7.604, 10.871], [4.454, 9.957, 9.893], [9.684, 1.88, 11.133], [10.118, 7.458, 16.79], [2.622, 8.302, 10.887], [4.157, 4.324, 11.792], [0.217, 0.82, 15.049], [5.675, 9.533, 12.394], [2.052, 0.239, 10.286], [1.838, 0.838, 11.783], [10.457, 4.995, 11.378], [1.808, 2.898, 5.886], [3.081, 8.616, 6.746], [2.256, 2.779, 19.543], [2.056, 9.032, 23.75], [7.784, 1.752, 15.522], [5.556, 9.029, 23.746], [3.845, 8.396, 17.613], [0.322, 6.868, 19.711], [8.995, 0.19, 20.153], [3.807, 2.632, 23.312], [3.665, 0.557, 17.956], [3.914, 1.663, 19.702], [10.1, 3.413, 16.964], [8.675, 0.519, 17.853], [3.809, 4.102, 21.921], [7.308, 4.1, 21.93], [5.653, 4.435, 18.327], [2.065, 6.588, 23.695], [7.115, 7.886, 13.731], [0.306, 4.104, 21.934], [7.306, 2.627, 23.317], [3.984, 5.661, 17.95], [5.556, 0.192, 20.038], [9.056, 6.588, 23.702], [3.676, 6.829, 19.59], [9.622, 1.578, 16.456], [7.382, 8.746, 18.432], [9.406, 9.172, 14.141], [2.008, 5.66, 20.136], [2.06, 3.78, 23.742], [7.31, 1.375, 21.731], [5.561, 9.532, 18.135], [3.815, 6.63, 21.736], [0.299, 1.378, 21.736], [5.218, 1.17, 15.271], [5.559, 5.219, 22.218], [0.304, 9.35, 21.936], [7.309, 6.628, 21.74], [9.116, 7.996, 19.953], [3.805, 9.35, 21.93], [9.054, 3.779, 23.75], [9.02, 4.399, 18.306], [0.833, 9.465, 14.602], [3.808, 7.881, 23.323], [1.998, 9.698, 18.038], [0.306, 7.883, 23.33], [9.056, 5.22, 22.226], [1.977, 8.058, 19.307], [5.558, 1.336, 23.682], [7.307, 7.88, 23.326], [3.805, 1.375, 21.73], [0.769, 0.875, 17.873], [7.309, 9.347, 21.932], [5.558, 6.586, 23.696], [0.592, 1.764, 19.666], [0.305, 2.632, 23.32], [5.525, 2.862, 19.635], [5.557, 10.464, 22.213], [0.308, 6.63, 21.744], [9.054, 9.031, 23.754], [2.055, 10.467, 22.219], [5.554, 3.778, 23.743], [7.222, 7.097, 19.707], [9.252, 2.761, 19.544], [10.345, 6.154, 17.797], [9.262, 5.409, 20.09], [2.055, 1.34, 23.687], [9.055, 10.467, 22.22], [7.447, 1.544, 19.389], [2.06, 5.22, 22.22], [10.351, 8.766, 17.852], [9.053, 1.337, 23.693], [2.052, 0.182, 20.027], [5.376, 8.033, 19.656], [5.847, 6.519, 16.065], [1.1, 8.053, 13.052], [7.336, 5.666, 18.28], [5.715, 5.942, 13.011], [8.671, 7.301, 16.157], [8.973, 9.483, 18.817], [7.374, 3.163, 17.825], [5.504, 7.681, 12.668], [3.289, 1.547, 16.005], [0.832, 7.781, 15.795], [4.932, 3.196, 16.853], [6.87, 0.002, 14.35], [6.253, 0.9, 17.813], [6.331, 2.106, 16.51], [7.085, 7.626, 15.526], [5.478, 5.538, 20.1], [2.352, 9.991, 15.985], [9.042, 7.878, 12.529], [6.351, 9.207, 16.004], [3.844, 6.813, 16.097]]}, "structure_after_r2SCAN": {"cell_angstrom": [10.5, 10.5, 29.0], "elements": "O Si O Si O O Si Si O Si O Si O O O O Si O O O O Si Si O O O Si O O O O O Si O O O O Si O O O O Si O O Si Si Si O O O Si O O Si O O O O O O Si Si O O O O O Si Si Si Si O O O O O Hf O Hf O Hf O O O O Hf O O O Hf O O O Hf Hf O O O O O Hf O O O Hf O O O O O Hf Hf Hf Hf Hf Hf O O Hf O O O O Hf Hf O Hf O O Hf O Hf O O O O Hf Hf Hf O O O O O O O O O Al O Al Bi O O Bi O Al Al O O Bi O Bi", "tags": "11000111100000111010100001100110101010001001010000001100100111111111110012121112111122121221121111122122122212211212212221221212222211112212121111111111111111111111", "positions_angstrom": [[2.376, 10.198, 12.826], [6.858, 2.323, 11.178], [5.775, 4.204, 5.507], [0.482, 7.724, 6.15], [7.397, 4.171, 7.517], [2.738, 3.52, 9.836], [5.643, 10.253, 10.907], [2.568, 8.5, 12.444], [6.597, 3.517, 12.222], [7.151, 4.893, 6.07], [1.87, 5.605, 8.385], [2.647, 4.184, 8.396], [4.549, 8.046, 6.408], [10.038, 4.964, 7.382], [7.033, 2.669, 9.612], [6.359, 5.274, 10.485], [6.247, 6.728, 9.813], [0.224, 9.252, 5.606], [7.667, 7.568, 9.562], [6.677, 8.81, 7.521], [5.608, 1.325, 11.314], [1.114, 0.074, 6.058], [10.056, 5.0, 5.75], [2.691, 8.866, 8.311], [0.391, 0.531, 7.426], [9.887, 3.487, 11.122], [2.736, 3.752, 11.42], [0.072, 7.45, 7.726], [1.223, 1.496, 5.277], [10.309, 5.824, 9.947], [0.268, 1.084, 12.028], [8.544, 4.627, 5.246], [2.962, 9.49, 9.757], [0.797, 4.043, 5.27], [2.568, 2.264, 12.081], [3.434, 2.932, 5.561], [6.997, 10.065, 10.006], [5.918, 7.465, 7.039], [4.088, 4.281, 7.66], [10.306, 6.548, 5.268], [3.794, 7.91, 13.287], [8.363, 1.619, 7.612], [0.286, 5.98, 8.406], [9.648, 5.815, 12.507], [2.669, 10.062, 6.112], [5.691, 4.831, 11.923], [9.507, 0.617, 8.234], [7.537, 9.067, 8.866], [5.611, 6.534, 8.331], [2.092, 7.518, 6.098], [8.942, 9.605, 8.339], [4.738, 3.371, 6.464], [8.21, 1.575, 11.722], [9.848, 1.262, 9.665], [7.131, 2.637, 8.001], [1.788, 3.089, 7.524], [1.521, 4.763, 11.797], [5.706, 2.26, 7.234], [6.842, 6.506, 6.102], [5.433, 7.618, 10.85], [4.472, 10.009, 9.834], [9.683, 1.888, 11.127], [10.169, 7.458, 16.654], [2.677, 8.333, 10.852], [4.145, 4.342, 11.83], [0.284, 0.849, 14.946], [5.627, 9.556, 12.356], [2.062, 0.267, 10.257], [1.847, 0.858, 11.755], [10.451, 5.001, 11.371], [1.808, 2.898, 5.886], [3.081, 8.616, 6.746], [2.352, 2.784, 19.403], [2.163, 9.053, 23.615], [7.84, 1.746, 15.407], [5.663, 9.051, 23.611], [3.888, 8.388, 17.49], [0.4, 6.865, 19.582], [9.109, 0.202, 20.013], [3.914, 2.654, 23.177], [3.739, 0.549, 17.829], [4.018, 1.682, 19.568], [10.138, 3.464, 16.791], [8.734, 0.531, 17.721], [3.916, 4.123, 21.786], [7.415, 4.122, 21.795], [5.729, 4.466, 18.194], [2.172, 6.61, 23.559], [7.123, 7.914, 13.652], [0.413, 4.126, 21.798], [7.413, 2.649, 23.181], [4.035, 5.664, 17.842], [5.653, 0.226, 19.91], [9.163, 6.609, 23.566], [3.746, 6.855, 19.46], [9.687, 1.615, 16.339], [7.452, 8.785, 18.322], [9.417, 9.206, 14.088], [2.106, 5.681, 20.005], [2.167, 3.802, 23.607], [7.417, 1.397, 21.595], [5.618, 9.547, 17.991], [3.922, 6.651, 21.6], [0.406, 1.4, 21.6], [5.28, 1.177, 15.152], [5.666, 5.24, 22.083], [0.411, 9.372, 21.801], [7.416, 6.65, 21.604], [9.208, 8.009, 19.804], [3.912, 9.371, 21.794], [9.161, 3.8, 23.615], [9.09, 4.426, 18.162], [0.855, 9.48, 14.527], [3.915, 7.902, 23.187], [2.053, 9.719, 17.931], [0.413, 7.905, 23.194], [9.163, 5.241, 22.09], [2.033, 8.077, 19.19], [5.665, 1.357, 23.547], [7.414, 7.902, 23.191], [3.912, 1.396, 21.595], [0.832, 0.907, 17.748], [7.416, 9.369, 21.796], [5.665, 6.607, 23.56], [0.681, 1.788, 19.546], [0.412, 2.653, 23.185], [5.601, 2.902, 19.509], [5.664, 10.485, 22.078], [0.415, 6.652, 21.609], [9.161, 9.053, 23.619], [2.162, 10.489, 22.084], [5.661, 3.799, 23.607], [7.286, 7.132, 19.576], [9.34, 2.773, 19.386], [10.401, 6.167, 17.665], [9.378, 5.398, 19.958], [2.162, 1.361, 23.551], [9.162, 10.489, 22.084], [7.538, 1.552, 19.244], [2.166, 5.242, 22.085], [10.413, 8.795, 17.672], [9.16, 1.358, 23.558], [2.136, 0.2, 19.895], [5.443, 8.069, 19.52], [5.878, 6.512, 15.996], [1.093, 8.106, 12.944], [7.419, 5.701, 18.154], [5.699, 5.97, 13.005], [8.714, 7.301, 16.03], [9.054, 9.497, 18.678], [7.434, 3.19, 17.689], [5.504, 7.706, 12.635], [3.353, 1.551, 15.878], [0.883, 7.739, 15.645], [4.97, 3.201, 16.743], [6.927, -0.003, 14.264], [6.307, 0.927, 17.684], [6.387, 2.132, 16.389], [7.109, 7.614, 15.444], [5.577, 5.579, 19.958], [2.39, 9.992, 15.881], [9.073, 7.878, 12.484], [6.377, 9.196, 15.918], [3.866, 6.805, 15.986]]}, "run_times": ["melt and quench of 2 cells with the learned potential PET-MAD, 64 runs (164 atoms): 3,528 to 5,524 s each on 4 vCPUs (AMD EPYC).", "r²SCAN relaxation, 128 runs (164 atoms): 132 to 892 s each on 16 vCPUs (AMD EPYC, Intel Xeon).", "HSE06 single point, 4 runs (164 atoms): 434 to 742 s each on 16 vCPUs (AMD EPYC, Intel Xeon)."]}